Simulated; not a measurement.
{"formula": "C12H12ClNO2S3", "space_group": "P-1", "property": "spin–orbit splittings at the band edges", "method": {"name": "r²SCAN with spin–orbit coupling", "program": "dft", "known_error": "In our tests on 11 semiconductors with no atom heavier than tellurium, r²SCAN's split-off energies were typically 5% under the measured ones (in Carrier and Wei, arXiv:cond-mat/0403409), while its gaps are usually too narrow, and its spin splittings have had only one test against measurement (Sakano et al., arXiv:1205.3005)."}, "notes": ["The bands, and so the gap, were made self-consistent with spin–orbit coupling, with no atom moved.", "The crystal has an inversion, which with time reversal keeps every level twofold, so no band's spins are split.", "Coordinates of k are in the reciprocal axes of the conventional cell."], "caution": "The crystal's structure or ground state is in some doubt; see the notes after the results.", "values": {"r²SCAN_gap_without_the_coupling_eV": 1.8, "r²SCAN_gap_with_the_coupling_eV": 1.8, "valence_top_at": "zone-boundary point k = (0.5, 0, 0)", "conduction_bottom_at": "zone-boundary point k = (0, 0.5, 0)", "valence_spin_splitting_meV": 0, "valence_spin_splitting_coefficient_α_eV_Å": 0, "conduction_spin_splitting_meV": 0, "conduction_spin_splitting_coefficient_α_eV_Å": 0}, "structure": {"cell": {"a": 4.361, "b": 12.145, "c": 13.338, "alpha": 92.4, "beta": 95.84, "gamma": 95.81}, "sites": [["C", "2i", 0.0224, 0.1491, 0.0888], ["C", "2i", 0.0339, 0.4294, 0.8376], ["C", "2i", 0.0661, 0.9528, 0.8706], ["C", "2i", 0.0797, 0.0156, 0.2189], ["C", "2i", 0.0844, 0.2051, 0.5769], ["C", "2i", 0.0975, 0.7391, 0.0645], ["C", "2i", 0.1, 0.3708, 0.4463], ["C", "2i", 0.1385, 0.8265, 0.006], ["C", "2i", 0.2634, 0.22, 0.1427], ["C", "2i", 0.2876, 0.7374, 0.163], ["C", "2i", 0.3184, 0.0875, 0.2697], ["C", "2i", 0.4111, 0.1895, 0.2325], ["H", "2i", 0.0087, 0.9366, 0.2483], ["H", "2i", 0.1521, 0.6384, 0.5675], ["H", "2i", 0.1679, 0.8072, 0.43], ["H", "2i", 0.1837, 0.1791, 0.6493], ["H", "2i", 0.1772, 0.1623, 0.515], ["H", "2i", 0.1918, 0.4547, 0.4311], ["H", "2i", 0.2003, 0.31, 0.4005], ["H", "2i", 0.2534, 1.0087, 0.91], ["H", "2i", 0.2925, 0.6308, 0.2845], ["H", "2i", 0.3206, 0.8894, 0.0385], ["H", "2i", 0.341, 0.2999, 0.1158], ["H", "2i", 0.3994, 0.7564, 0.7272], ["O", "2i", 0.4459, 0.6376, 0.4089], ["O", "2i", 0.4959, 0.8073, 0.198], ["N", "2i", 0.1937, 0.6434, 0.2118], ["S", "2i", 0.1613, 0.3807, 0.9547], ["S", "2i", 0.1774, 0.548, 0.7984], ["S", "2i", 0.2015, 0.351, 0.5773], ["Cl", "2i", 0.5072, 0.0492, 0.3816]], "relaxed_in": "r²SCAN+rVV10", "starting_structure": "a measured one from the Crystallography Open Database"}, "ground_state": {"method": "r²SCAN+rVV10", "program": "dft", "energy_above_hull_meV_per_atom": 237, "magnetic_order": "none"}, "notes_on_the_results": {"notes": ["Without the coupling, neither edge is a threefold level that lies clear of the other bands, so no split-off energy is given.", "The remaining notes are on the crystal's structure and ground state.", "In our tests on crystals of molecules, so narrow a gap in r²SCAN+rVV10 was typically 25 to 40% narrower than HSE06's, which may itself be too narrow."]}, "run_times": {"this_property": ["r²SCAN single point, 2 runs (62 atoms): 12 s (16 k-points) and 51 s (64 k-points) on 16 vCPUs (Intel Xeon).", "r²SCAN single point with band energies, 2 runs (62 atoms, 16 k-points): 28 s (bands at 66 k-points) and 58 s (bands at 94 k-points) on 16 vCPUs (Intel Xeon).", "r²SCAN+SOC single point with band energies (62 atoms, 16 k-points, with a search for the band edges over many further k-points): 52 s on 16 vCPUs (Intel Xeon).", "Together these used 54 vCPU-minutes."]}}